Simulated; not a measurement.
{"capacitor": "A film of wurtzite Zn₀.₆₇Mg₀.₃₃O (0001), 8 cation planes thick, at the polar bulk's lattice, between Ti-ended TiB₂(0001) electrodes", "model": "It's a periodic stack at 0 K, which starts as one domain with abrupt, coherent interfaces, though the search may move their outermost anions. One slab of the electrode joins the film's top to the next image's bottom, which shorts the capacitor. The cell's area is 27.2 Å², each plane has 3 of the film's cations, and the electrodes are strained onto it. The alloy is one ordered arrangement, with the same composition in every layer, and its rarer cations in zigzag chains of neighbours across the film, so its gap can differ from a random alloy's. Unless a change is named, the film starts stoichiometric, in whole bilayers. Polarisation is counted from the flat, layered form's, so it points to the metal-polar face.", "method": "Plane-wave PAW DFT in VASP 6.6.1 at 520 eV, with 6 irreducible k-points, Gaussian smearing of 0.15 eV and no spin. For each face the learned potential PET-MAD proposed structures, from a basin-hopping search of the registry and the outermost atoms' places, at one orientation of the electrode. Where it found several low ones, they were ranked by three DFT steps each, in a film of 6 cation planes whose middle was held as in the bulk. The whole stack's atoms and its third cell vector were then relaxed in r²SCAN+rVV10, with PET-MAD proposing the steps. Every other method is a single point on that structure. A barrier is the distance from the Fermi level to the film's band edge, extrapolated to its outermost cations along the straight line of the electrostatic potential at its middle's atoms, whose slope is the field. In a polar (001) fluorite that line is fitted with a tail from each face, which falls to 31% a plane, so its field is the one that the middle would have without the faces' distortions. r²SCAN+rVV10's edges are those of a crystal that repeats the film's middle, on a Γ-centred mesh and without spin–orbit coupling. Each other method's edges are those, moved by its difference from r²SCAN+rVV10 in the bulk. r²SCAN+rVV10, PBEsol, LDA and RPBE, whose gaps are too small, are each self-consistent in the whole stack. The values with HSE06's edges keep r²SCAN+rVV10's potential and Fermi level in the stack. The polarisation is the Berry phase of the crystal that repeats the middle, and the displacement field adds the electrons' response to the film's field, by PBEsol's optical permittivity. A layer's offset is null where it lacks a fifth or more of the bulk's anions. A contact is a pair within 1.2 times the sum of its covalent radii, and isn't a bond where anions lie between two metals.", "known_errors": "These ideal interfaces miss our marks against measured ones, which are rough, oxidised and full of defects. Our 52 barriers with HSE06's edges are a mean of 0.6 eV (28%) off, counting three that we couldn't calculate as wholly wrong, and their changes between electrodes 0.47 eV (94%), with 71% of signs right. In GaN the Fermi level always came out too near the valence band, by up to 1.2 eV. In our own tests, HSE06 in the whole stack differed from its edges alone by a mean of 0.15 eV, and by up to 0.7 (25%). An electrode twice as thick moved two stacks' barriers by up to 0.07 eV (3%), and Quantum ESPRESSO matched VASP's PBEsol barriers to a mean of 0.01 eV (under 1%). The barriers' changes on switching also miss our mark. Eight are a mean of 0.7 eV (130%) from measured ones, which is worse than guessing no change. SrRuO₃'s screening length on BaTiO₃ is 2.1 and 3.4 times two measured ones. An electrode twice as thick moved two stacks' changes by 0.05 eV (14 and 10%). Faces of nearly the same energy can have very different barriers, and the search can miss a lower one. Between HfO₂, Hf₀.₅Zr₀.₅O₂ and ZrO₂ on one electrode, beyond the usual shift between those films, 30% of the barriers differed by over 0.25 eV (14% of their mean), and the worst by 2.5 eV, which can reverse the change on switching. So such a difference may come from the face that was found, and not from the film or electrode.", "numerical_checks": "The relaxation took 9 DFT points, and left a largest force of 0.013 eV/Å. A single point with spin ended with no moment over 0.05 µB. A finer k-mesh moves PBEsol's barriers by up to 0.084 eV (5.2% of its gap), and the voltage across the film from 1.354 to 1.396 V (by 3%).", "doubts": ["The electrode is strained by up to 7.3%.", "Some of these results are doubtful; see the notes after them."], "the_film's_bulk": {"lattice": "stress-free", "atoms_in_its_cell": 12, "that_cell's_r²SCAN+rVV10_edges_A": [5.607, 5.609, 5.167], "angles_deg": [90.0, 90.0, 120.0], "gaps_eV": {"r²SCAN+rVV10": 2.15, "PBEsol": 1.62, "LDA": 1.66, "RPBE": 1.83, "HSE06": 3.45}, "the_polar_phase's_r²SCAN+rVV10_polarisation_across_the_film_uC_per_cm2": 82.8, "its_PBEsol_optical_permittivity": 4.1}, "the_electrodes": {"crystal": "AlB₂-type TiB₂", "face": "Ti-ended TiB₂(0001)", "r²SCAN+rVV10_bulk_a_b_c_A": [3.023, 3.023, 3.215], "principal_strains_to_fit_the_film_percent": [-7.2, -7.3], "atomic_planes": 7, "atoms_in_its_first_plane": {"Ti": 4}}, "on_switching": {"about": "The downward state is the upward one inverted. Each polarity has its own lowest interfaces, so these include any change in their bonding or registry, which a real electrode may not follow. The effective screening length is ε₀ times the barrier's change over the displacement field's, and is negative where that bonding outweighs the imperfect screening.", "either_electrode": {"electron_barrier_with_the_polarisation_pointing_away_less_towards_it_eV": {"r²SCAN+rVV10": -1.74, "PBEsol": -1.35, "LDA": -1.34, "RPBE": -1.51, "the_methods_agree_in_sign": "yes", "PBEsol_on_a_finer_k-mesh": -1.4}, "r²SCAN+rVV10_effective_screening_length_A": -0.085}}, "polarised_upwards": {"outcome": "It stays polar, with 105% of the bulk's polarisation across its middle.", "between_the_outermost_cation_planes_A": 18.03, "barriers_at_the_bottom_and_top_eV": {"HSE06's edges on r²SCAN+rVV10's line-up": {"for_electrons": [-0.84, 0.9], "for_holes": [4.26, 2.52]}, "r²SCAN+rVV10": {"for_electrons": [-1.23, 0.51], "for_holes": [3.34, 1.6]}, "PBEsol": {"for_electrons": [-1.21, 0.14], "for_holes": [2.8, 1.45]}, "LDA": {"for_electrons": [-1.2, 0.14], "for_holes": [2.83, 1.49]}, "RPBE": {"for_electrons": [-1.18, 0.33], "for_holes": [2.98, 1.47]}, "PBEsol_on_a_finer_k-mesh": {"for_electrons": [-1.3, 0.1], "for_holes": [2.88, 1.49]}}, "upward_field_in_the_film_MV_per_cm": {"r²SCAN+rVV10": 9.7, "PBEsol": 7.5, "LDA": 7.4, "RPBE": 8.4}, "r²SCAN+rVV10_in_the_middle": {"upward_polarisation_of_its_structure_at_no_field_uC_per_cm2": 87.3, "upward_displacement_field_uC_per_cm2": 90.8, "strain_across_the_film_percent": 0.6}, "r²SCAN+rVV10_cation_planes_from_the_bottom": {"height_A": [0.0, 2.62, 5.23, 7.82, 10.42, 13.02, 15.68, 18.03], "cations'_offset_above_their_layer's_anions_A": [1.09, 0.71, 0.66, 0.64, 0.64, 0.64, 0.7, -1.47], "that_offset_in_the_bulk_A": [0.61, 0.61, 0.61, 0.61, 0.61, 0.61, 0.61, 0.61], "states_at_the_Fermi_level_per_eV_and_cation": [0.055, 0.034, 0.01, 0.0025, 0.00079, 0.0044, 0.034, 0.089], "cations'_mean_Bader_charge_e": [1.01, 1.37, 1.39, 1.4, 1.4, 1.4, 1.02, 0.52]}, "r²SCAN+rVV10_interfaces": {"bottom": {"outermost_cations_to_the_electrode's_first_plane_A": 2.48, "that_plane's_buckling_A": 0.02, "outermost_non-metals'_heights_beyond_those_cations_A": {"O": [1.08, 1.09, 1.09]}, "contacts_from_the_film_to_the_electrode": [{"pair": "O–Ti", "per_nm2": 33.0, "shortest_and_mean_A": [2.13, 2.14]}, {"pair": "Zn–Ti", "per_nm2": 14.7, "shortest_and_mean_A": [2.63, 2.78]}, {"pair": "Mg–Ti", "per_nm2": 11.0, "shortest_and_mean_A": [2.98, 2.98]}], "this_face_has_reacted": "The electrode took 3 of the film's O in each cell, against 3 of its cations in a plane.", "Bader_charge_of_the_electrode's_nearer_half_e_per_nm2": 9.41, "outermost_non-metals'_mean_Bader_charges_e": {"O": -1.44}, "search": "PET-MAD relaxed 192 structures, and DFT tried 2. In J/m² over the chosen one they had 0.00, 0.09 in r²SCAN+rVV10, roughly, and 0.00, 0.08 on PET-MAD."}, "top": {"outermost_cations_to_the_electrode's_first_plane_A": 2.72, "that_plane's_buckling_A": 0.04, "outermost_non-metals'_heights_beyond_those_cations_A": {"O": [1.46, 1.47, 1.47]}, "contacts_from_the_film_to_the_electrode": [{"pair": "O–Ti", "per_nm2": 33.0, "shortest_and_mean_A": [2.02, 2.05]}, {"pair": "Mg–Ti", "per_nm2": 11.0, "shortest_and_mean_A": [2.99, 3.01]}, {"pair": "Zn–Ti", "per_nm2": 14.7, "shortest_and_mean_A": [3.04, 3.13]}], "the_film_is_reconstructed_here": "Its last bilayer has flipped over, with O outside its cations, and its outermost cations lie up to 1.7 Å from the bulk's sites.", "this_face_has_reacted": "The electrode took 3 of the film's O in each cell, against 3 of its cations in a plane.", "Bader_charge_of_the_electrode's_nearer_half_e_per_nm2": 10.32, "outermost_non-metals'_mean_Bader_charges_e": {"O": -1.4}, "search": "PET-MAD relaxed 192 structures, and DFT tried 3. In J/m² over the chosen one they had 0.00, 0.14, 0.15 in r²SCAN+rVV10, roughly, and 0.00, 0.13, 0.17 on PET-MAD."}}, "r²SCAN+rVV10_structure": {"formula": "O24Mg8Zn16Ti16B24", "cell_A": [[5.607, 0.0, 0.0], [-2.804, 4.858, 0.0], [1.135, -1.384, 33.139]], "atoms_x_y_z_A": "Ti 2.76 1.63 -5.77; Ti 1.36 4.06 -5.76; Ti -1.44 4.06 -5.76; Ti -0.04 1.63 -5.76; B 1.36 0.82 -4.11; B 2.76 3.25 -4.11; B 4.16 0.82 -4.11; B -0.04 3.25 -4.10; B 4.17 2.44 -4.10; B 5.57 0.01 -4.10; B 1.36 2.44 -4.09; B 2.76 0.01 -4.09; Ti 2.76 1.63 -2.50; Ti 1.37 4.07 -2.48; Ti -1.46 4.07 -2.48; Ti -0.04 1.62 -2.48; O 4.16 0.83 -1.09; O 2.77 3.25 -1.09; O 1.36 0.82 -1.08; Zn -0.02 3.26 -0.17; Mg 5.56 0.01 0.04; Zn 2.76 1.64 0.13; O 0.00 3.28 1.79; O 0.04 0.01 1.94; O 2.81 1.62 2.00; Zn -0.89 1.66 2.61; Zn 1.84 3.27 2.62; Mg -0.92 4.84 2.63; O -0.92 1.65 4.56; O 1.87 3.28 4.56; O 1.86 0.02 4.57; Zn 2.81 1.65 5.20; Mg 0.00 0.03 5.23; Zn 0.00 3.27 5.25; O 0.03 0.04 7.17; O 2.82 1.64 7.17; O 0.01 3.28 7.20; Zn -0.92 1.65 7.82; Zn 1.90 3.27 7.82; Mg 1.89 0.04 7.84; O -0.92 1.65 9.78; O 1.88 3.29 9.78; O 1.85 0.04 9.79; Zn 0.00 3.28 10.40; Zn 2.81 1.66 10.40; Mg -0.01 0.04 10.45; O 0.02 3.29 12.36; O 2.83 1.66 12.36; O 0.02 0.05 12.42; Mg 1.92 0.05 13.00; Zn 1.88 3.25 13.02; Zn -0.93 1.69 13.03; O 1.88 0.05 14.95; O 1.86 3.24 14.98; O -0.95 1.70 15.00; Mg -0.01 0.03 15.44; Zn -0.01 3.30 15.76; Zn 2.81 1.66 15.83; Zn 0.35 4.80 17.79; Zn -1.74 3.12 18.08; Mg 1.07 1.93 18.22; O 2.45 1.04 19.49; O -0.27 1.10 19.50; O 1.10 3.47 19.50; Ti 3.91 0.26 20.73; Ti 1.09 0.25 20.75; Ti 2.50 2.68 20.76; Ti -0.30 2.68 20.77; B 2.50 4.30 22.37; B 3.90 1.87 22.37; B -0.30 4.30 22.37; B 1.10 1.87 22.38; B -1.71 3.49 22.39; B -0.31 1.06 22.41; B 1.10 3.49 22.41; B 2.50 1.06 22.41; Ti 2.50 2.68 24.05; Ti -0.31 2.68 24.05; Ti 1.10 0.25 24.05; Ti 3.90 0.25 24.06; B 2.50 4.30 25.71; B 3.90 1.87 25.71; B -0.31 4.30 25.71; B 1.10 1.87 25.71; B -1.71 3.49 25.72; B -0.31 1.06 25.72; B 1.09 3.49 25.72; B 2.50 1.06 25.72"}}, "notes_on_the_results": {"doubts": ["In this stack, the bottom face reacted in the search and isn't abrupt, as the electrode took 3 of the film's O in each cell, against 3 of its cations in a plane.", "In this stack, the top face reacted in the search and isn't abrupt, as the electrode took 3 of the film's O in each cell, against 3 of its cations in a plane.", "In this stack, in r²SCAN+rVV10 a band edge at a face is past the Fermi level, so carriers have spilled into the film. "]}, "run_times": ["r²SCAN+rVV10 relaxation of the film's bulk crystal in VASP (12 atoms): 1,563 s on 32 vCPUs (AMD EPYC).", "r²SCAN+rVV10, PBEsol, LDA, RPBE, TASK band edges of the film's bulk crystal in VASP (12 atoms): 233 s on 32 vCPUs (AMD EPYC).", "HSE06 band edges of the film's bulk crystal in VASP (12 atoms): 1,247 s on 32 vCPUs (AMD EPYC).", "r²SCAN+rVV10 Berry phases and PBEsol optical permittivity of the film's bulk crystal in VASP (12 atoms): 594 s on 32 vCPUs (AMD EPYC).", "r²SCAN+rVV10 relaxation of an electrode's bulk crystal in VASP (3 atoms): 195 s on 16 vCPUs (AMD EPYC).", "search for an interface's structure with the learned potential PET-MAD, 2 runs (64 atoms): 208 to 297 s each on 32 vCPUs (AMD EPYC).", "first relaxation of a capacitor with the learned potential PET-MAD, 5 runs (76 to 88 atoms): 11 to 24 s each on 8 vCPUs (AMD EPYC, Intel Xeon).", "r²SCAN+rVV10 relaxation of a capacitor in VASP, with steps from PET-MAD, 6 runs (76 to 88 atoms): 1,148 to 4,080 s each on 32 vCPUs (AMD EPYC, Intel Xeon).", "r²SCAN+rVV10 single point of a capacitor in VASP, with Bader charges by critic2 (88 atoms): 857 s on 32 vCPUs (AMD EPYC).", "PBEsol, LDA, RPBE single points of a capacitor in VASP (88 atoms): 746 s on 32 vCPUs (AMD EPYC).", "PBEsol single point of a capacitor in VASP (88 atoms): 968 s on 32 vCPUs (AMD EPYC).", "r²SCAN+rVV10 single point of a capacitor with spin in VASP (88 atoms): 2,211 s on 32 vCPUs (AMD EPYC).", "r²SCAN+rVV10 band edges and Berry phase of a crystal that repeats the film's middle in VASP (12 atoms): 106 s on 32 vCPUs (Intel Xeon)."]}